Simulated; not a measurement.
{"formula": "YCuSi", "space_group": "P6_3/mmc", "property": "band gap", "method": {"name": "HSE06, without phonons or spin–orbit coupling", "program": "our DFT code", "known_error": "In our tests HSE06 closed several narrow gaps, of up to 0.3 eV, and an optical one of 0.75 eV. A zero can also be false where the real crystal has a lower symmetry."}, "values": {"band_gap_eV": 0.0}, "structure": {"cell": {"a": 4.098, "c": 7.679}, "sites": [["Y", "2a", 0, 0, 0], ["Cu", "2c", "1/3", "2/3", 0.25], ["Si", "2d", "1/3", "2/3", 0.75]], "relaxed_in": "r²SCAN", "starting_structure": "a measured one from the Crystallography Open Database"}, "ground_state": {"method": "r²SCAN", "program": "our DFT code", "energy_above_hull_meV_per_atom": 0, "band_gap_eV": 0.0, "magnetic_order": "none"}, "notes_on_the_results": {"notes": ["The remaining notes are on the crystal's structure and ground state.", "An estimate puts this formula's other structure higher. It rests on a stored DFT result in ABINIT's r²SCAN, shifted by a fit to the scale of our DFT code's r²SCAN. Only the shift depends on a structure that a learned potential relaxed."]}, "run_times": {"this_property": ["Our DFT code, HSE06 single point with band energies (6 atoms, 196 k-points, bands at 3 k-points): 31 s on 16 vCPUs (AMD EPYC)."]}}